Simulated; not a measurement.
{"formula": "Gd2GeO5", "space_group": "P2_1/c", "property": "altermagnetism and spin splitting", "method": {"name": "r²SCAN", "program": "dft", "known_error": "Its classing of a given order agreed with a second analysis for all 137 antiferromagnets in our tests, so it is as sure as the calculated order and structure."}, "notes": ["These values belong to the calculated collinear order, which may well not be the real one, and another order would have others.", "The remaining notes are on the crystal's structure and ground state.", "The gap in r²SCAN is typically 20 to 30% too narrow, by our tests.", "r²SCAN can choose the wrong magnetic order, or give one to a crystal that really has none."], "caution": "Some of these results are doubtful; see the notes after them.", "structure": {"cell": {"a": 9.333, "b": 7.087, "c": 6.841, "beta": 104.98}, "sites": [["Gd", "4e", 0.0256, 0.127, 0.2313], ["Gd", "4e", 0.3671, 0.1356, 0.0446], ["Ge", "4e", 0.3018, 0.5911, 0.0232], ["O", "4e", 0.1099, 0.635, 0.9928], ["O", "4e", 0.1105, 0.1171, 0.9332], ["O", "4e", 0.2848, 0.0816, 0.3275], ["O", "4e", 0.3908, 0.7034, 0.494], ["O", "4e", 0.39, 0.0599, 0.7194]], "relaxed_in": "r²SCAN", "starting_structure": "a calculated one from the Materials Project"}, "values": {"is_altermagnet": false, "largest_spin_moment_within_a_sphere_μB": 6.86, "best_other_order_less_best_altermagnet_meV_per_magnetic_atom": -0.2}, "ground_state": {"method": "r²SCAN", "program": "dft", "energy_above_hull_meV_per_atom": 0, "magnetic_order": "antiferromagnetic", "kind_of_order_is_decided_in_this_method": false}, "notes_on_the_results": {"notes": ["In the calculated order, spins are opposed in all of the Gd2–Gd2 pairs at 3.32 Å and in all of the Gd1–Gd1 pairs at 3.56 Å. An element's sites are numbered as they come in the structure. The real crystal's pattern can be another.", "It isn't an altermagnet, since an inversion takes one spin's atoms to the other's, which makes the two spins' bands the same at every k-point. Of the orders that were searched, the best altermagnet lies within 0.5 meV per Gd of it, which is too close to rank. That compares the best order of each sort on the structure and k-points of the search's rougher runs, and so leaves out what each gains by relaxing.", "The remaining notes are on the crystal's structure and ground state.", "The magnetic order is undecided, since the lowest states are too close to rank with confidence."]}}